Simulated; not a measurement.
{"formula": "BaMo2(PO4)3", "space_group": "R-3c", "property": "optical response and colour of a metal", "method": {"name": "r²SCAN+U (U = 2.7 eV on Mo)", "program": "dft", "known_error": "In our tests on 21 metals, its reflectance near 633 nm missed the measured one by 4 percentage points in the median, but by 19 to 28 in copper, TiN and AuAl₂, and in an earlier test by 38 in VN."}, "notes": ["The spectrum is that of independent particles, without local fields or spin–orbit coupling. The free electrons' damping isn't calculated, but taken as 0.1 eV. The transitions between bands are smeared by 0.1 eV, and their lifetimes, which would smooth peaks and dips, are left out.", "A reflectance is a flat surface's at normal incidence, and the colour is that of its mirror reflection in daylight. They and ε are means over polarisations. The film is free-standing and has that mean ε, and the sunlight is AM1.5G. The sphere is far smaller than the wavelength, and a value for a range is a mean over photon energy.", "These are the figures of the magnetic order that is given, and can change much with that order. The plasma energy and colour can be far off if the moments are false. Its magnetic order, with its orbitals, has less symmetry than the structure, and so adds to any difference between polarisations. Domains, or warmth, would average that part out.", "The lowest plasmon is taken as the first energy at which ε₁ rises through zero with an ε₂ under 2, or under 5 if that zero is sharp. The strongest peak of energy loss can lie far higher.", "The remaining notes are on the crystal's structure and ground state.", "r²SCAN+U can choose the wrong magnetic order, or give one to a crystal that really has none."], "caution": "The crystal's structure or ground state is in some doubt; see the notes after the results.", "structure": {"cell": {"a": 8.637, "c": 23.912}, "sites": [["Ba", "6b", 0, 0, 0], ["Mo", "12c", 0, 0, 0.1507], ["P", "18e", 0.2872, 0, 0.25], ["O", "36f", 0.0248, 0.1946, 0.9057], ["O", "36f", 0.0473, 0.2168, 0.1979]], "relaxed_in": "r²SCAN+U (U = 2.7 eV on Mo)", "starting_structure": "a measured one from the Crystallography Open Database"}, "values": {"unscreened_plasma_energy_of_free_electrons_eV": 0.41, "polarisation_of_plasmon_and_onset": "along c", "lowest_plasmon_eV": 0.57, "interband_onset_eV": null, "width_of_clear_window_above_plasmon_eV": 0.0, "reflectance_percent": {"450 nm": 7, "550 nm": 8, "633 nm": 7, "650 nm": 7}, "permittivity_at_633_nm": {"ε1": 2.9, "ε2": 0.01}, "interband_ε2": {"0.5 eV": 2.5, "0.75 eV": 2.2, "1 eV": 0.67, "1.25 eV": 0.47, "1.5 eV": 0.07, "2 eV": 0.02, "3 eV": 0.38, "5 eV": 0.19}, "colour_CIELAB": {"L*": 34, "a*": -6, "b*": 2, "C*": 6}, "sunlight_absorbed_by_an_opaque_piece_percent": 92, "daylight_through_a_10_nm_film_percent": 96, "width_of_hyperbolic_range_eV": null, "absorption_of_a_small_sphere_in_water_um2_per_um3": {"400 to 700 nm": 2.4, "700 to 1350 nm": 1.5}, "mean_interband_ε2_from_800_to_2500_nm": 0.99}, "ground_state": {"method": "r²SCAN+U", "program": "dft", "energy_above_hull_meV_per_atom": 22, "magnetic_order": "ferromagnetic", "kind_of_order_is_decided_in_this_method": false}, "notes_on_the_results": {"notes": ["The free electrons' plasma energy is 0.41 eV (0.4 across c and 0.5 along c). The plasmon is given for light polarised along c, where the crystal conducts best. With the transitions between bands, the lowest plasmon lies at 0.57 eV, where that polarisation's ε₁ rises through zero and ε₂, with the free electrons' part, is 1.5.", "Up to 8 eV, the mean ε₂ of the transitions between bands has local peaks of 0.82 at 2.6 eV and 1.9 at 6.3 eV. For light polarised along c, the ε₂ of the transitions between bands is already over 1 at 0.3 eV, the lowest energy that is looked at, so no onset is given. But it falls under 1 higher up. Counting only energies below 5 eV, it stays there longest from 0.84 eV, and that stretch ends at 5.71 eV. It is over 1 at the plasmon, so no clear window, in which it would stay under 1, opens there.", "Between 0.5 and 5 eV, a small sphere of it in water absorbs with its most prominent peak at 0.51 eV, where its cross-section for each volume is 11 μm² per μm³ and ε is −2.1 + 2.1i for the polarisation that absorbs most. The sphere's plasmon needs ε₁ near −3.5 and a small ε₂.", "From 0.70 eV to 0.93 eV, ε₁ is negative for one polarisation and positive for another, and that is the widest of several such stretches. But to count as hyperbolic it has to be larger in size than ε₂ in both, and no such range is 0.05 eV wide. Within that stretch it comes nearest at 0.84 eV, where ε is 0.60 + 1.7i across c and 0.92 + 1.0i along c.", "The order of its spins splits polarisations that the structure makes alike, so its contrast between polarisations and any hyperbolic range may owe something to that order, and aren't given as values.", "The remaining notes are on the crystal's structure and ground state.", "Its volume ends 6% larger than in the measured structure from which it began, which is beyond the usual error.", "The magnetic order is undecided, since the lowest states are too close to rank with confidence.", "In its magnetic order, a distortion strains the crystal by up to 0.7% and shifts atoms by up to 0.08 Å, which is averaged out in the structure that is given.", "The ground state's Fermi level lies about 0.2 eV below a gap of about 2.9 eV, with 2 holes between them for every 36 atoms.", "The crystal comes out as a metal with its U, which suits insulators: a U favours moments, and an order of charges or orbitals that would open a gap can be missed."]}, "run_times": {"this_property": ["r²SCAN+U single point with independent-particle optics (36 atoms, 6×6×6 k-mesh, 188 empty bands, spin-polarised): 6.9 h on 16 vCPUs (AMD EPYC)."]}}